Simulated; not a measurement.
{"formula": "Sc2Ni4Zn5", "space_group": "Fmmm", "property": "relaxed structure and formation energy", "method": {"name": "r²SCAN", "program": "dft", "known_error": "On alloys and other crystals with few anions or none in our tests, it missed measured formation enthalpies by 0.05 eV per atom and volumes by 1.5% on average. Its competing phases and elements may have used any of our builds. Put on one zero, their energies agreed within 0.13 meV per atom in nine of ten, but about one magnetic run in fifty ended in another state."}, "notes": ["A learned potential took the relaxation's first steps, and DFT finished it. No distortion of lower symmetry was looked for, except any that an order of spins or orbitals brings, so the crystal may be unstable against one.", "The hull is built from a list of measured and predicted phases of these elements, in the same method. Most of those were relaxed by a learned potential and then loosely by DFT, which in a few left the potential's cell as it was.", "In our tests the cohesive energies of 22 transition metals missed by 0.4 eV per atom on average, and a compound carries its elements' errors in proportion.", "The states at the Fermi level are averaged over about 0.1 eV.", "A label such as Zn1 counts that element's sites, in the structure's order.", "The formation energy is relative to hcp Sc (ferromagnetic in r²SCAN, unlike the real metal; the moments lower that metal by about 40 meV per Sc atom), ferromagnetic fcc Ni and hcp Zn.", "Our list of phases has no other structure of this formula, so none was compared."], "structure": {"cell": {"a": 4.953, "b": 8.251, "c": 15.792}, "sites": [["Sc", "8i", 0, 0, 0.3611], ["Ni", "16m", 0, 0.1627, 0.1273], ["Zn", "4a", 0, 0, 0], ["Zn", "8e", 0.25, 0.25, 0], ["Zn", "8f", 0.25, 0.25, 0.25]], "relaxed_in": "r²SCAN", "before_relaxation": {"source": "a calculated one from the Alexandria database", "space_group": "Fmmm", "cell": {"a": 5.019, "b": 8.296, "c": 16.076}, "sites": [["Sc", "8i", 0, 0, 0.3647], ["Ni", "16m", 0, 0.1625, 0.1276], ["Zn", "4a", 0, 0, 0], ["Zn", "8e", 0.25, 0.25, 0], ["Zn", "8f", 0.25, 0.25, 0.25]]}}, "values": {"formation_energy_eV_per_atom": -0.286, "energy_above_hull_meV_per_atom": 105, "cohesive_energy_eV_per_atom": 3.38, "band_gap_eV": 0.0, "states_at_fermi_level_per_eV_per_atom": 0.59, "unenhanced_sommerfeld_coefficient_mJ_per_K2_per_mol_of_atoms": 1.4, "density_g_per_cm3": 6.71, "volume_Å3_per_atom": 14.67, "magnetic_order": "none", "dimensions_of_bonding": 3, "is_polar": false, "nearest_neighbours_Å": {"Ni–Zn": 2.41, "Zn–Zn": 2.41, "Sc–Ni": 2.79}, "neighbours": {"Sc": "6 Ni (2 at 2.79 and 4 at 2.82 Å) and 10 Zn (4 at 2.98, 4 at 3.26 and 2 at 3.31 Å)", "Ni": "5 Zn (2 at 2.41, 1 at 2.42 and 2 at 2.47 Å), 3 Ni (1 at 2.68 and 2 at 2.87 Å) and 3 Sc (1 at 2.79 and 2 at 2.82 Å)", "Zn1": "4 Zn at 2.41 Å, 4 Ni at 2.42 Å and 4 Sc at 3.31 Å [distorted icosahedron]", "Zn2": "4 Zn (2 at 2.41 and 2 at 2.48 Å), 4 Ni at 2.47 Å and 4 Sc at 3.26 Å", "Zn3": "4 Ni at 2.41 Å, 2 Zn at 2.48 Å and 4 Sc at 2.98 Å"}, "lowest_mixture_of_other_formulas": [{"formula": "ScNi2Zn3", "space_group": "Imm2", "share_of_atoms": 0.857, "formation_energy_eV_per_atom": -0.379, "structure_is_from": "our own calculations"}, {"formula": "Sc3Ni6Zn2", "space_group": "Im-3m", "share_of_atoms": 0.143, "formation_energy_eV_per_atom": -0.463, "structure_is_from": "Alexandria"}], "energy_above_that_mixture_meV_per_atom": 105}, "notes_on_the_results": {"notes": ["No lower state came from starting with parallel or opposed spins."]}, "run_times": {"relaxation_and_ground_state": ["The learned potential PET-OMat, first guess at the structure, which DFT may not use (11 atoms): 9 s on 4 vCPUs (AMD EPYC).", "r²SCAN single point, 7 runs (11 atoms): from 23 s (240 k-points, light settings) to 49 s (600 k-points) on 4 vCPUs (Intel Xeon), summing to 4.2 min.", "r²SCAN single point, 4 runs (22 atoms, 120 k-points, spin-polarised, light settings): 23 to 33 s each on 16 vCPUs (Intel Xeon), summing to 2.0 min.", "r²SCAN relaxation (11 atoms, 256 k-points, 6 steps): 22 s on 16 vCPUs (Intel Xeon).", "r²SCAN single point with band energies (11 atoms, 288 k-points, bands at 229 k-points): 16 s on 16 vCPUs (Intel Xeon).", "Together these used 59 vCPU-minutes."]}}